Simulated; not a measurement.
{"subject": "In₂O₃ with F on 1.04% of the O sites (4.8×10²⁰ cm⁻³)", "series": ["Dopants on 1.04% of the O sites of In₂O₃ (4.8×10²⁰ cm⁻³)", "F on O in In₂O₃"], "host": {"name": "In₂O₃", "space_group": "Ia-3", "conventional_vectors_ang": {"a": [0.0, 0.0, -10.157], "b": [0.0, 10.157, 0.0], "c": [10.157, 0.0, 0.0]}, "about": "Its lattice was relaxed beforehand in our DFT code, with r²SCAN.", "conduction_edge_at": "Γ", "valence_edge_at": "0.19 of the way from Γ to H"}, "cell": {"about": "One neutral dopant in a periodic cell with the undoped lattice, so the dopants form an ordered array, all of them substitutional, with no pairs, clusters or compensating defects. It doesn't show whether so much can be dissolved, or how much of it would be active in a real sample. In particular, one neutral dopant can't form a negative DX centre by taking another's electron.", "formula": "In64O95F", "nearest_dopants_apart_ang": 14.4, "vectors_ang": [[0.0, 10.157, 10.157], [10.157, 0.0, 10.157], [10.157, 10.157, 0.0]]}, "structure": {"method": "r²SCAN in VASP 6.6.1 (our patched build), on a k-mesh of 3×3×3, through Γ, with our own optimiser. PBEsol first relaxed 6 starts with no symmetry in a cell of 80 atoms: the dopant on its site, with its neighbours moved out or in, with a bond broken in either of two ways, and shaken. r²SCAN then relaxed the lowest few there, each with the symmetry that it nearly had, and the best once more with no symmetry and a bond stretched. The lowest, and up to three others that might be lower at this concentration, were then relaxed in this cell. A form with less symmetry is taken only if it's lower by about 0.03 eV. In r²SCAN, a dopant whose valence differs from the replaced atom's began with a moment, and unless one is given lost it, or was lower without it. A hybrid's own relaxation, which wasn't run, might trap a carrier that this leaves free.", "site": "O site, beside 4 In", "point_group": "1", "keeps_the_site's_symmetry": true, "dopant's_move_ang": 0.11, "bonds_ang": ["In 2.224", "In 2.295", "In 2.353", "In 2.428"], "the_replaced_atom's_bonds_ang": ["In 2.135", "In 2.183", "In 2.205", "In 2.228"], "atoms_near_the_dopant_ang": ["F 0.000 0.000 0.000", "In -0.951 1.104 1.680", "In -0.916 -1.585 -1.384", "In 1.741 0.747 -1.395", "In 1.352 -1.558 1.280", "O 0.467 -0.526 -2.659", "O 0.524 -0.147 2.705", "O 2.748 -0.500 0.099", "O -1.843 2.129 0.068", "O 0.525 -2.771 -0.317", "O 0.526 2.233 -2.259", "O -2.302 -0.178 -2.255", "O -2.232 -0.517 2.350", "O -2.225 -2.445 0.113", "O 0.433 2.626 2.371", "O 2.761 2.251 -0.326", "In -0.904 1.042 -3.488", "O 0.087 -2.927 2.445", "In -0.899 3.583 -1.286", "In -3.436 1.374 -1.290", "In -0.898 -1.502 3.776"]}, "lattice_strain": {"method": "r²SCAN in VASP 6.6.1 (our patched build): the doped cell's stress, less the undoped cell's and corrected for the plane waves' cutoff and the forces left on its atoms, over the host's stiffness. This is the strain that would free the cell, to first order, averaged over the dopant's orientations. It includes the free carriers' own effect. The bands below are at the undoped lattice, and the gap's further change is the undoped host's under this strain, in r²SCAN.", "known_error": "Against measured lattices, for 17 dopants in Si, Ge, diamond, GaAs, GaSb and two oxides, the median error in the strain over the dopants' density was 0.25 Å³, or 9%, with every sign right, which passed our check. In those oxides, Nb's in SrTiO₃ was 1% too large, and Sn's in In₂O₃ 37% too small. It has no layered host.", "mean_linear_strain_percent": 0.112, "linear_strain_over_the_dopants'_density_ang3": 2.34, "gap's_further_change_eV": -0.019}, "bands": {"method": "Each method is a self-consistent run in VASP 6.6.1 (our patched build) on the structure above, with a Gaussian smearing of 0.08 eV and no spin–orbit coupling. Our own script unfolds its orbitals by projecting them on the host's Bloch states. A doped cell's band edge is where most of the weight of the host's edge state has gone, so the dopant's own states may lie in the gap beyond it. Where the dopant splits degenerate states, an edge or valley is the mean of those that fold onto one k-point of the cell. Changes are from the same cell with no dopant, and an edge's own shift is against the mean potential at the cores of the host's atoms beyond the dopant's neighbours. A share on an atom is that of the weight within all the atoms' spheres. Carriers count as free where over half of their orbital (or 35%, if that gives a whole number of them) lies on the host's few states nearest the edge, or nearly all on its nearest dozen, and the edge itself holds some. Two filled orbitals that share one such state evenly count as one. The plane waves reach 430 eV, with the PAW files F, In_d_GW and O_GW. The undoped host's Fermi surface for that many carriers comes from fine k-meshes of its primitive cell, in the same method, at 0 K, and gives the rigid bands' values. The unfolded band's shift and slope at one pair of k-points then give the values with the dopant, and those with the same carriers in a uniform background in its place. Those points lie away from the array's Bragg planes, on HSE06's surface for the nearest of 0.5, 1, 2 or 3 carriers in the cell. An ordered array also slows an orbital just by mixing in the host's states that it folds nearby, as a random alloy wouldn't. So the slope is divided by that which the same mixture of up to 14 of the nearest would have in the rigid bands. The Fermi level and the edges keep the array's repulsion between those states, except among nearly level ones, whose mean is taken. The optical mass is ne²/ε₀ωp², with ωp unscreened, so a measured plasma edge lies lower by about √ε∞. It has no enhancement by phonons. None of these functionals has the carriers' dynamical screening, which narrows a real doped crystal's gap, and only the hybrid has part of their exchange. The absorption edge is the lowest vertical transition that the carriers don't block, whether or not it's allowed, with no excitons or band tails. The band that holds no carriers is taken to shift as its edge does. The array folds host states near the conduction edge onto each other, and the dopant's self-consistent potential mixes them. The scattering potential is the root-mean-square matrix element between those that first become nearly level, about 0.99 eV from the edge and 0.54 Å⁻¹ apart, times the cell's volume. Where a second band is nearly level at the same wavevector, the mean includes the element with it too, which may be zero by symmetry. In the Born approximation the rate of scattering between them goes as its square. It isn't a mobility, and says nothing of scattering between other states. It's left out where the dopant mixes them strongly with further levels.", "known_error": "The masses missed our check against measured plasma energies: for 10 pairs of host and dopant, HSE06's median error was 32%, and the meta-GGAs' 19 to 34%. In HSE06, Mo in In₂O₃ got no mass, and counts as a miss. P in Ge was within 1%, Sn in In₂O₃ about 10% too light, C in GaAs 45% too heavy, and Nb in SrTiO₃ 65% too light. Two labs' masses for Al in ZnO themselves differ by a factor of 1.8. The rise of the absorption edge, or of the Fermi level over the valence edge, missed our check: for 10 donors in oxides and GaN, HSE06's was always above the measured one, by a median of 0.24 eV, or 82%, and the meta-GGAs' by 0.23 to 0.29 eV. It had the right order in 39 of the 41 pairs of one lab's samples that differ by over 0.05 eV. The gap's narrowing by carriers missed our check: for Si in β-Ga₂O₃ and Zn in GaAs, HSE06 gave only about 12% of that inferred from measurements, and the meta-GGAs about 5%. In our tests on F in ZnO and Al in Si, a cutoff of 620 eV with finer grids moved the meta-GGAs' change of gap, Fermi level and mass by at most 1%. For Al in 54 atoms of Si, a finer k-mesh moved HSE06's by 3%, 1% and under 1%. The array's shape matters. For 147 dopants in two shapes of cell, scaled to one concentration, r²SCAN's change of gap differed by a median of 0.012 eV (28% of it), and for one in ten by over 0.04 eV, or more than its own size. Between two shapes of cell, for 120 donors and acceptors in r²SCAN, the dopant's effect on the Fermi level differed by a median of 0.006 eV (2% of its depth), and for one in ten by over 0.04 eV (9%). Its effect on the mass differed by under 4% of the mass for nine in ten. ", "r²SCAN, a meta-GGA": {"k_mesh": "3×3×3, through Γ", "spin": "It was run without spin.", "outcome": "Each dopant gives 1 free electron to the host's conduction band, or 4.8×10²⁰ cm⁻³.", "undoped_gap_eV": 1.647, "gap_change_eV": -0.028, "conduction_edge": {"shift_eV": -0.041, "weight_kept_percent": 100, "on_the_dopant_percent": 0.2}, "valence_edge": {"shift_eV": -0.013, "weight_kept_percent": 98, "on_the_dopant_percent": 0.0, "split_between": [{"shift_eV": -0.143, "weight_percent": 7}, {"shift_eV": -0.005, "weight_percent": 91}]}, "free_electrons": {"with_the_dopant": {"fermi_level_above_the_conduction_edge_eV": 0.843, "fermi_level_above_the_valence_edge_eV": 2.462, "absorption_edge's_rise_eV": 0.819, "optical_mass_in_electron_masses": 0.33, "unscreened_plasma_energy_eV": 1.41}, "undoped_in_a_uniform_background": {"gap_change_eV": -0.009, "fermi_level_above_the_conduction_edge_eV": 0.846, "absorption_edge's_rise_eV": 0.842, "optical_mass_in_electron_masses": 0.328, "unscreened_plasma_energy_eV": 1.42}, "undoped_with_rigid_bands": {"fermi_level_above_the_conduction_edge_eV": 0.845, "absorption_edge's_rise_eV": 0.849, "optical_mass_in_electron_masses": 0.329, "unscreened_plasma_energy_eV": 1.42, "states_at_the_fermi_level_per_eV_cm3": 1.1e+21}, "rigid_bands'_change_with_spin_orbit_coupling": {"fermi_level's_depth_eV": -0.001, "optical_mass_percent": 0}}, "band_at_the_fermi_surface": {"slope_over_the_undoped_band's": 1.0, "with_only_the_seven_nearest_put_down_to_the_array": 1.0, "with_the_array's_own_slowing": 0.99, "weight_kept_percent": 99, "on_the_dopant_percent": 0.2, "on_the_replaced_atom_when_undoped_percent": 0.4}, "scattering_potential_for_electrons_eV_ang3": 42.0}, "TASK, a meta-GGA made for band gaps": {"k_mesh": "3×3×3, through Γ", "spin": "It was run without spin.", "outcome": "Each dopant gives 1 free electron to the host's conduction band, or 4.8×10²⁰ cm⁻³.", "undoped_gap_eV": 2.666, "gap_change_eV": -0.042, "conduction_edge": {"shift_eV": -0.056, "weight_kept_percent": 100, "on_the_dopant_percent": 0.2}, "valence_edge": {"shift_eV": -0.013, "weight_kept_percent": 98, "on_the_dopant_percent": 0.0, "split_between": [{"shift_eV": -0.151, "weight_percent": 8}, {"shift_eV": -0.004, "weight_percent": 90}]}, "free_electrons": {"with_the_dopant": {"fermi_level_above_the_conduction_edge_eV": 0.757, "fermi_level_above_the_valence_edge_eV": 3.381, "absorption_edge's_rise_eV": 0.721, "optical_mass_in_electron_masses": 0.345, "unscreened_plasma_energy_eV": 1.38}, "undoped_in_a_uniform_background": {"gap_change_eV": -0.025, "fermi_level_above_the_conduction_edge_eV": 0.761, "absorption_edge's_rise_eV": 0.742, "optical_mass_in_electron_masses": 0.344, "unscreened_plasma_energy_eV": 1.38}, "undoped_with_rigid_bands": {"fermi_level_above_the_conduction_edge_eV": 0.758, "absorption_edge's_rise_eV": 0.764, "optical_mass_in_electron_masses": 0.345, "unscreened_plasma_energy_eV": 1.38, "states_at_the_fermi_level_per_eV_cm3": 1.1e+21}}, "band_at_the_fermi_surface": {"slope_over_the_undoped_band's": 1.0, "with_only_the_seven_nearest_put_down_to_the_array": 1.0, "with_the_array's_own_slowing": 0.99, "weight_kept_percent": 99, "on_the_dopant_percent": 0.2, "on_the_replaced_atom_when_undoped_percent": 0.4}, "scattering_potential_for_electrons_eV_ang3": 49.0}, "LAK, a meta-GGA made for gaps and bonding": {"k_mesh": "3×3×3, through Γ", "spin": "It was run without spin.", "outcome": "Each dopant gives 1 free electron to the host's conduction band, or 4.8×10²⁰ cm⁻³.", "undoped_gap_eV": 1.917, "gap_change_eV": -0.026, "conduction_edge": {"shift_eV": -0.038, "weight_kept_percent": 99, "on_the_dopant_percent": 0.2}, "valence_edge": {"shift_eV": -0.013, "weight_kept_percent": 98, "on_the_dopant_percent": 0.0, "split_between": [{"shift_eV": -0.138, "weight_percent": 8}, {"shift_eV": -0.004, "weight_percent": 90}]}, "free_electrons": {"with_the_dopant": {"fermi_level_above_the_conduction_edge_eV": 0.81, "fermi_level_above_the_valence_edge_eV": 2.701, "absorption_edge's_rise_eV": 0.788, "optical_mass_in_electron_masses": 0.335, "unscreened_plasma_energy_eV": 1.4}, "undoped_in_a_uniform_background": {"gap_change_eV": -0.002, "fermi_level_above_the_conduction_edge_eV": 0.814, "absorption_edge's_rise_eV": 0.815, "optical_mass_in_electron_masses": 0.334, "unscreened_plasma_energy_eV": 1.4}, "undoped_with_rigid_bands": {"fermi_level_above_the_conduction_edge_eV": 0.813, "absorption_edge's_rise_eV": 0.817, "optical_mass_in_electron_masses": 0.334, "unscreened_plasma_energy_eV": 1.4, "states_at_the_fermi_level_per_eV_cm3": 1.1e+21}}, "band_at_the_fermi_surface": {"slope_over_the_undoped_band's": 1.0, "with_only_the_seven_nearest_put_down_to_the_array": 1.0, "with_the_array's_own_slowing": 0.99, "weight_kept_percent": 99, "on_the_dopant_percent": 0.3, "on_the_replaced_atom_when_undoped_percent": 0.4}, "scattering_potential_for_electrons_eV_ang3": 51.0}, "no_result": {"HSE06": "It wasn't run in this cell."}, "agreement": "The methods agree on the number of free carriers. At the undoped lattice the gap narrows in r²SCAN, TASK and LAK. Against the rigid bands', the optical mass changes by no more than 8% in r²SCAN, TASK and LAK."}, "run_times": ["PBEsol relaxation of a doped cell in VASP, 6 runs (80 atoms): 318 to 1,190 s each on 8 vCPUs (AMD EPYC, Intel Xeon).", "r²SCAN relaxation of a doped cell in VASP, 5 runs (80 to 160 atoms): 1,359 to 26,021 s each on 32 vCPUs (AMD EPYC, Intel Xeon).", "r²SCAN bands of the doped cell in VASP (160 atoms): 15,149 s on 32 vCPUs (AMD EPYC).", "r²SCAN bands of the undoped cell in VASP (160 atoms): 5,321 s on 32 vCPUs (Intel Xeon).", "r²SCAN bands of the undoped cell with carriers in a uniform background in VASP (160 atoms): 2,669 s on 32 vCPUs (Intel Xeon).", "TASK bands of the doped cell in VASP (160 atoms): 24,987 s on 32 vCPUs (AMD EPYC).", "TASK bands of the undoped cell in VASP (160 atoms): 5,901 s on 32 vCPUs (AMD EPYC).", "TASK bands of the undoped cell with carriers in a uniform background in VASP (160 atoms): 4,263 s on 32 vCPUs (Intel Xeon).", "LAK bands of the doped cell in VASP (160 atoms): 12,756 s on 32 vCPUs (AMD EPYC).", "LAK bands of the undoped cell in VASP (160 atoms): 6,269 s on 32 vCPUs (AMD EPYC).", "LAK bands of the undoped cell with carriers in a uniform background in VASP (160 atoms): 4,341 s on 32 vCPUs (AMD EPYC).", "r²SCAN stress of the doped cell in VASP (160 atoms): 24,705 s on 32 vCPUs (AMD EPYC).", "r²SCAN stress of the undoped cell in VASP (160 atoms): 5,708 s on 32 vCPUs (Intel Xeon)."]}